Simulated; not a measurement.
{"formula": "AuSc7S5", "space_group": "Cmcm", "property": "electric field gradients and quadrupole couplings", "method": {"name": "r²SCAN", "program": "dft", "known_error": "These runs use's own PAW data, which differ from the ground state's."}, "notes": ["The gradients are for atoms at rest. Vzz is the tensor's principal value of largest size. A coupling is the size of eQVzz/h, for the isotope's tabulated quadrupole moment Q (Stone, IAEA, INDC(NDS)-0833, 2021). A site's number counts its element's sites in the structure's order.", "Spin–orbit coupling is left out, which can move the gradients at and beside Au. In our tests it moved some heavy elements' by next to nothing, and Bi's in Bi₂Se₃ by over half."], "caution": "Some of these results are doubtful; see the notes after them.", "structure": {"cell": {"a": 3.657, "b": 12.12, "c": 21.986}, "sites": [["Au", "4c", 0, 0.1993, 0.25], ["Sc", "4c", 0, 0.5241, 0.25], ["Sc", "8f", 0, 0.0901, 0.1102], ["Sc", "8f", 0, 0.1849, 0.6766], ["Sc", "8f", 0, 0.3618, 0.0363], ["S", "4a", 0, 0, 0], ["S", "8f", 0, 0.2752, 0.5716], ["S", "8f", 0, 0.4519, 0.1412]], "relaxed_in": "r²SCAN", "starting_structure": "a calculated one from the Alexandria database"}, "values": {"sites": {"Au": {"Vzz_1e21_V_per_m2": -18.6, "asymmetry": 0.84, "Vzz_axis": "along c", "isotope": "197Au", "quadrupole_coupling_size_MHz": 246, "highest_NQR_line_MHz": 137}, "Sc1": {"Vzz_1e21_V_per_m2": 0.15, "asymmetry": 0.2, "isotope": "45Sc", "quadrupole_coupling_size_MHz": 0.782, "highest_NQR_line_MHz": 0.167}, "Sc2": {"Vzz_1e21_V_per_m2": 0.69, "asymmetry": 0.15, "isotope": "45Sc", "quadrupole_coupling_size_MHz": 3.69, "highest_NQR_line_MHz": 0.788}, "Sc3": {"Vzz_1e21_V_per_m2": -1.53, "asymmetry": 0.48, "isotope": "45Sc", "quadrupole_coupling_size_MHz": 8.13, "highest_NQR_line_MHz": 1.7}, "Sc4": {"Vzz_1e21_V_per_m2": -0.72, "asymmetry": 0.03, "isotope": "45Sc", "quadrupole_coupling_size_MHz": 3.81, "highest_NQR_line_MHz": 0.816}, "S1": {"Vzz_1e21_V_per_m2": 0.73, "asymmetry": 0.14, "isotope": "33S", "quadrupole_coupling_size_MHz": 1.22, "highest_NQR_line_MHz": 0.612}, "S2": {"Vzz_1e21_V_per_m2": -0.55, "asymmetry": 0.38, "isotope": "33S", "quadrupole_coupling_size_MHz": 0.931, "highest_NQR_line_MHz": 0.476}, "S3": {"Vzz_1e21_V_per_m2": -0.59, "asymmetry": 0.98, "isotope": "33S", "quadrupole_coupling_size_MHz": 0.985, "highest_NQR_line_MHz": 0.565}}}, "ground_state": {"method": "r²SCAN", "program": "dft", "energy_above_hull_meV_per_atom": 5, "magnetic_order": "none"}, "notes_on_the_results": {"notes": ["By Löwdin's projections in the DFT code, Au's d orbitals hold 9.54 electrons, and dxy + dx²−y² − (dxz + dyz)/2 − dz² is −0.01, with z along the axis of Vzz. These counts move charge from anions to cations, so they compare only between sites with like neighbours, and to about 0.03 electron. A positive imbalance makes Vzz more positive, but uneven p orbitals, which aren't counted, often outweigh it.", "The gradient at Au is less sure than the known error says. Those of linear gold(I) were 11 to 38% too small, and those of square-planar gold(III) up to 1.9 mm/s off, most of all where the measured one is near zero.", "At Sc1, Sc2, Sc3, Sc4, S1, S2 and S3, a coarser mesh of k-points may change the gradient by up to a quarter, or by 0.04 × 10²¹ V/m² where it is small.", "Where the asymmetry is near 1, Vzz's sign and axis say little."]}, "run_times": {"this_property": ["r²SCAN single point with electric field gradients (26 atoms, 300 k-points): 92 s on 4 vCPUs (Intel Xeon).", "r²SCAN single point with electric field gradients on a coarser k-mesh as a check (26 atoms, 160 k-points): 46 s on 4 vCPUs (Intel Xeon).", "r²SCAN single point (26 atoms, 216 k-points): 40 s on 16 vCPUs (AMD EPYC).", "Together these used 20 vCPU-minutes."]}}